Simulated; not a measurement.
{"formula": "Tl3Ba2NpTe6", "space_group": "C2/m", "property": "Mössbauer parameters", "of": {"nucleus": "237Np"}, "method": {"name": "r²SCAN+rVV10", "program": "dft", "known_error": "In our tests its isomer shifts missed 6 measured ones by 6 mm/s on average, of a range of 92."}, "notes": ["The parameters are for atoms at rest. They are calculated with harder PAW data than usual. Velocities are for the γ ray of 59.54 keV. The coupling is eQVzz, for the ground level's tabulated quadrupole moment Q of +3886 mb (Stone, IAEA, INDC(NDS)-0833, 2021).", "The isomer shift is against NpAl₂, from the density at the nucleus by a straight line that is fitted to the measured shifts of 6 sites. So few sites, of which only one is in a metal, make the known error itself unsure. The one of Np(VI) was missed by 16 mm/s when it was left out of the fit. We haven't compared this nucleus's calculated couplings with measured ones.", "Spin–orbit coupling is left out, which can move the gradients at and beside Tl, Np and Te. In our tests it moved some heavy elements' by next to nothing, and Bi's in Bi₂Se₃ by over half.", "The gradients are those of the magnetic state, whose order, uneven filling of the orbitals or slight distortion can give a site a gradient or an asymmetry that the structure's symmetry forbids.", "The remaining notes are on the crystal's structure and ground state.", "A partly filled 5f shell has several states in r²SCAN, and a calculation can end in one that is up to 0.1 eV per atom above the lowest, with another gap and another ranking of the magnetic orders. In our tests, r²SCAN's volumes for metals with moments on uranium, plutonium or americium ran from 6% too small to 15% too large.", "The ground state's moments on neptunium are the spins alone, without the orbital moments that spin–orbit coupling brings. The real moments on neptunium, and their order, may be quite different, and in many such metals they vanish.", "The ground state's band edges weren't searched for again with spin–orbit coupling, so its gap with that may be too wide. The ground state's two gaps alone don't show whether spin–orbit coupling has inverted the bands.", "r²SCAN+rVV10 can give a metal moments that are too large, or that the real one lacks, and can choose the wrong order."], "caution": "The crystal's structure or ground state is in some doubt; see the notes after the results.", "values": {"sites": {"Np": {"isomer_shift_mm_per_s": 3, "quadrupole_coupling_mm_per_s": null}}}, "structure": {"cell": {"a": 8.362, "b": 14.351, "c": 8.124, "beta": 109.61}, "sites": [["Tl", "2a", 0, 0, 0], ["Tl", "4g", 0, 0.3318, 0], ["Ba", "4h", 0, 0.1643, 0.5], ["Np", "2d", 0, 0.5, 0.5], ["Te", "4i", 0.2847, 0, 0.7429], ["Te", "8j", 0.2249, 0.3506, 0.733]], "relaxed_in": "r²SCAN+rVV10", "starting_structure": "a calculated one from the Alexandria database"}, "ground_state": {"method": "r²SCAN+rVV10", "program": "dft", "energy_above_hull_meV_per_atom": 92, "magnetic_order": "antiferromagnetic"}, "notes_on_the_results": {"notes": ["At Np the calculation gives a quadrupole coupling eQVzz of −3.97 mm/s, from Vzz = −2.03 along b and η = 0.61 (a coarser mesh of k-points changes it by 0.28 mm/s), with Vzz in 10²¹ V/m².", "No quadrupole coupling is given as a value, since the f shell may be partly filled, and this calculation can't be relied on for which of its orbitals are filled.", "No hyperfine field is given, since at Np it usually comes mostly from the 5f electrons' orbital moment, which needs spin–orbit coupling.", "The remaining notes are on the crystal's structure and ground state.", "The ground state's Fermi level lies about 0.2 eV below a gap of about 0.6 eV, with 2 holes between them for every 24 atoms. DFT can miss strong correlation in the 5f bands of neptunium, so the real states at the Fermi level may be quite different."]}, "run_times": {"this_property": ["r²SCAN+rVV10 single point with electric field gradients, 2 runs (24 atoms, spin-polarised, 800 eV cutoff): 68 min (108 k-points) and 88 min (256 k-points) on 32 vCPUs (Intel Xeon).", "r²SCAN+rVV10 single point with electric field gradients, with its SCF unconverged, 2 runs (24 atoms, 108 k-points, spin-polarised, 800 eV cutoff): 47 to 76 min each on 32 vCPUs (Intel Xeon).", "Together these used 149 vCPU-hours."]}}